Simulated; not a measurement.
{"formula": "SrZnSbBr", "space_group": "R-3m", "property": "one free layer's structure and bands, and the energy to peel it off the crystal", "method": {"name": "r²SCAN+rVV10, with HSE06 for the gap that is marked so", "program": "dft", "known_error": "In our tests its exfoliation energies lay within the wide scatter of measurements for three crystals and 35% under the one measurement for a fourth, the gaps of 11 monolayers were on average a fifth narrower than tunnelling spectra give on a substrate (which itself narrows them), and the ionisation energies of three dichalcogenides were within 0.15 eV of the usual values on a substrate, so that with the narrow gaps their affinities came out 0.4 to 0.6 eV too large, while wide-gap BN's ionisation energy was 1.5 eV too small. Those tests were all without HSE06."}, "notes": ["The layer's other figures leave out spin–orbit coupling.", "The shortest contact between the crystal's layers is Br–Br.", "The layer was relaxed with about 14 Å of vacuum between its images, keeping its symmetry, and wasn't tested for distortions or unstable vibrations. Its cell is converged to about 0.3% by its stress, with any steps made between relaxations in fixed cells.", "The space group and the ground state are the bulk crystal's, as are the sizes of the errors in the later notes, though their warnings about the method hold for the layer too.", "The remaining notes are on the crystal's structure and ground state.", "The ground state's two gaps alone don't show whether spin–orbit coupling has inverted the bands.", "With spin–orbit coupling a gap in r²SCAN+rVV10 is usually too narrow, unless the bands are inverted, so it needn't be nearer the real one than the gap without."], "caution": "Some of these results are doubtful; see the notes after them.", "structure": {"free_layer": {"layer_group_in_its_standard_setting": "p-3m1", "cell": {"a": 4.488, "b": 4.488, "gamma": 120.0}, "columns": ["element", "x", "y", "height_Å"], "atoms": [["Sr", 0.0, 0.0, -3.867], ["Sr", 0.0, 0.0, 3.867], ["Zn", 0.3333, 0.6667, -1.017], ["Zn", 0.6667, 0.3333, 1.017], ["Sb", 0.6667, 0.3333, -1.765], ["Sb", 0.3333, 0.6667, 1.765], ["Br", 0.3333, 0.6667, -5.454], ["Br", 0.6667, 0.3333, 5.454]], "relaxed_in": "r²SCAN+rVV10"}, "bulk_crystal": {"cell": {"a": 4.502, "c": 41.203}, "sites": [["Sr", "6c", 0, 0, 0.0936], ["Zn", "6c", 0, 0, 0.3086], ["Sb", "6c", 0, 0, 0.3761], ["Br", "6c", 0, 0, 0.2018]], "relaxed_in": "r²SCAN+rVV10", "starting_structure": "a calculated one from the Alexandria database"}}, "values": {"exfoliation_energy_meV_per_Å2": 12.0, "exfoliation_energy_meV_per_atom": 26, "layer_band_gap_eV": 0.35, "layer_gap_is_direct": true, "layer_valence_top_at": "Γ", "layer_conduction_bottom_at": "Γ", "layer_band_gap_hse06_eV": 0.74, "layer_band_gap_with_spin_orbit_eV": 0.15, "layer_ionisation_energy_eV": 4.75, "layer_electron_affinity_eV": 4.4, "layer_magnetic_order": "none", "layer_thickness_between_outermost_nuclei_Å": 10.91, "layer_strain_when_freed_percent": -0.3, "layer_spacing_in_the_crystal_Å": 13.73, "shortest_contact_between_layers_Å": 3.89}, "ground_state": {"method": "r²SCAN+rVV10", "program": "dft", "energy_above_hull_meV_per_atom": 28, "magnetic_order": "none"}, "notes_on_the_results": {"notes": ["Where the edges lie is less sure than the gap, since other valleys may come close.", "In HSE06, by the DFT code, at the same positions and without spin–orbit coupling, the layer's gap is 0.74 eV, direct or nearly so. The crystal's gap in HSE06 is 0.69 eV.", "In the DFT code's r²SCAN+rVV10, the layer's gap is 0.15 eV with spin–orbit coupling and 0.35 eV without. The gaps alone don't show whether it has inverted the bands.", "The remaining notes are on the crystal's structure and ground state.", "In r²SCAN+rVV10, a gap as narrow as this crystal's is often half the real one, or less."]}, "run_times": {"this_property": ["r²SCAN+rVV10 single point, 7 runs (8 atoms): from 6 s (49 k-points, cell with vacuum) to 20 s (147 k-points) on 4 vCPUs, summing to 89 s.", "r²SCAN+rVV10 single point (8 atoms, 147 k-points): 9 s on 16 vCPUs (Intel Xeon).", "r²SCAN+rVV10 relaxation in a fixed cell, 3 runs (8 atoms, 49 k-points, cell with vacuum, 5 steps): 27 to 31 s each on 4 vCPUs (Intel Xeon), summing to 88 s.", "r²SCAN+rVV10 single point with band energies, 2 runs (8 atoms, 49 k-points, bands at 38 k-points, cell with vacuum): 7 to 9 s each on 16 vCPUs.", "r²SCAN+rVV10 single point with band energies, 2 runs (8 atoms, 49 k-points, bands at 6 k-points, cell with vacuum): 14 to 15 s each on 4 vCPUs (Intel Xeon).", "HSE06 single point with band energies, 2 runs (8 atoms, bands at 1 k-point): 17 s (100 k-points) and 26 s (36 k-points, cell with vacuum) on 16 vCPUs.", "r²SCAN+rVV10+SOC single point with band energies, 2 runs (8 atoms, 36 k-points, cell with vacuum): 9 s (with a search for the band edges over many further k-points) and 22 s (bands at 8 k-points) on 16 vCPUs (Intel Xeon).", "Together these used 40 vCPU-minutes."]}}